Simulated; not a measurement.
{"formula": "LiLa4AuO8", "space_group": "Cmmm", "property": "relaxed structure and formation energy", "method": {"name": "r²SCAN", "program": "dft", "known_error": "On oxides and halides in our tests, it missed measured formation enthalpies by 0.07 eV per atom and volumes by 1% on average. Its competing phases and elements may have used any of our builds. Put on one zero, their energies agreed within 0.13 meV per atom in nine of ten, but about one magnetic run in fifty ended in another state."}, "notes": ["A learned potential took the relaxation's first steps, and DFT finished it. No distortion of lower symmetry was looked for, except any that an order of spins or orbitals brings, so the crystal may be unstable against one.", "The values with spin–orbit coupling rest on a further run, with no atom moved. All the others leave it out.", "The hull is built from a list of measured and predicted phases of these elements, in the same method. Most of those were relaxed by a learned potential and then loosely by DFT, which in a few left the potential's cell as it was.", "In our tests the cohesive energies of 22 transition metals missed by 0.4 eV per atom on average, and a compound carries its elements' errors in proportion.", "A label such as La1 counts that element's sites, in the structure's order.", "The formation energy is relative to bcc Li, double hcp La, fcc Au and O₂ molecules.", "Our list of phases has no other structure of this formula, so none was compared.", "In our tests on compounds of Rh, Ir, Pd, Pt or Au with oxygen or a halogen, the gap in r²SCAN was typically 30 to 50% narrower than HSE06's, which may itself be too wide."], "structure": {"cell": {"a": 5.753, "b": 12.485, "c": 5.753}, "sites": [["Li", "2a", 0, 0, 0], ["La", "4i", 0, 0.351, 0], ["La", "4j", 0, 0.1496, 0.5], ["Au", "2c", 0.5, 0, 0.5], ["O", "8m", 0.25, 0.25, 0.2493], ["O", "8o", 0.2525, 0, 0.2526]], "relaxed_in": "r²SCAN", "before_relaxation": {"source": "a measured one from the Crystallography Open Database", "space_group": "Cmmm", "cell": {"a": 5.762, "b": 12.466, "c": 5.768}, "sites": [["Li", "2a", 0, 0, 0], ["La", "4i", 0, 0.3509, 0], ["La", "4j", 0, 0.1496, 0.5], ["Au", "2c", 0.5, 0, 0.5], ["O", "8m", 0.25, 0.25, 0.2492], ["O", "8o", 0.2532, 0, 0.253]]}}, "values": {"formation_energy_eV_per_atom": -2.981, "energy_above_hull_meV_per_atom": 0, "cohesive_energy_eV_per_atom": 6.08, "band_gap_eV": 2.11, "gap_is_direct": true, "least_direct_gap_eV": 2.11, "density_g_per_cm3": 7.13, "volume_Å3_per_atom": 14.76, "magnetic_order": "none", "formation_energy_with_spin_orbit_eV_per_atom": -2.989, "band_gap_with_spin_orbit_eV": 2.14, "least_direct_gap_with_spin_orbit_eV": 2.14, "dimensions_of_bonding": 3, "is_polar": false, "nearest_neighbours_Å": {"Au–O": 2.01, "Li–O": 2.05, "La–O": 2.39}, "neighbours": {"Li": "4 O at 2.05 Å [LiO₄ square]", "La1": "8 O (4 at 2.39 and 4 at 2.76 Å) [LaO₈ cube]", "La2": "8 O (4 at 2.39 and 4 at 2.76 Å) [LaO₈ cube]", "Au": "4 O at 2.01 Å [AuO₄ square]", "O1": "4 La at 2.39 Å", "O2": "1 Au at 2.01 Å, 1 Li at 2.05 Å and 4 La at 2.76 Å"}, "shortest_distances_of_other_pairs_Å": {"Li–La": 3.43, "La–Au": 3.43, "La–La": 3.72}, "lowest_mixture_of_other_formulas": [{"formula": "La3AuO6", "space_group": "P2/m", "share_of_atoms": 0.571, "formation_energy_eV_per_atom": -2.917, "structure_is_by_analogy": true}, {"formula": "La2O3", "space_group": "P-3m1", "share_of_atoms": 0.286, "formation_energy_eV_per_atom": -3.683, "structure_is_from": "the Materials Project"}, {"formula": "Li5AuO4", "space_group": "C2/m", "share_of_atoms": 0.143, "formation_energy_eV_per_atom": -1.664, "structure_is_from": "the Materials Project"}], "energy_above_that_mixture_meV_per_atom": -25}, "measured": ["Measured at an unlisted temperature: a = 5.762 Å, b = 12.466 Å and c = 5.768 Å (Pietzuch et al., Zeitschrift für anorganische und allgemeine Chemie, 2000; COD 1510248). The relaxed volume is 0.3% smaller. In the measured cell, the relaxed fractional coordinates put every atom within 0.01 Å of its measured place.", "Measured: volume 14.80 Å³/atom (diffraction)."], "notes_on_the_results": {"notes": ["Through its 4 O, Li shares edges with 8 La, and corners with 4 Au. Through its 8 O, each La shares a face with 1 La, edges with 2 Li, 8 La and 2 Au, and corners with 4 La. Through its 4 O, Au shares edges with 8 La, and corners with 4 Li.", "The relaxed crystal is itself among the listed phases, one from the Materials Project, and the Materials Project or the COD lists a sample in its space group.", "No moments survive from a start with parallel spins.", "The band gap is direct, at the zone-boundary point k = (0.5, 0.5, 0.5). Here k is in the reciprocal axes of the conventional cell."]}, "run_times": {"relaxation_and_ground_state": ["r²SCAN single point, 3 runs (14 atoms): from 8 s (36 k-points) to 14 s (200 k-points) on 4 vCPUs (AMD EPYC), summing to 34 s.", "r²SCAN relaxation (14 atoms, 48 k-points, 6 steps): 14 s on 4 vCPUs (AMD EPYC).", "r²SCAN single point with band energies (14 atoms, 48 k-points, bands at 77 k-points): 9 s on 16 vCPUs (AMD EPYC).", "r²SCAN single point with band energies (14 atoms, 48 k-points, bands at 15 k-points): 9 s on 4 vCPUs (AMD EPYC).", "r²SCAN+SOC single point with band energies (14 atoms, 36 k-points, bands at 12 k-points): 10 s on 16 vCPUs (AMD EPYC).", "Together these used 8.9 vCPU-minutes."]}}